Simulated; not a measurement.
{"formula": "MnCr2S4", "space_group": "C2/m", "property": "shifts of the vibrations at Γ with pressure", "method": {"name": "harmonic modes at Γ, from force constants by displacements in r²SCAN, in cells with 2% less and more volume, with the shape and atoms relaxed, in the same magnetic order", "program": "The DFT code, with our own scripts for the modes and their slopes", "known_error": "We haven't tested a magnet's slopes against measurement, but in 14 insulators without moments, half of 62 measured slopes, all under 10 cm⁻¹ per GPa, were met within 0.4."}, "notes": ["A Grüneisen parameter is −d ln ν/d ln V, and a slope is that times the frequency over the bulk modulus, both at zero pressure and 0 K.", "In our tests, two codes' Grüneisen parameters differed by up to 0.15 for lines above 170 cm⁻¹, and mostly by up to 0.4 for those from 90 to 150, and none under 90 was compared. For a line near 90 cm⁻¹ that pressure softens fast, they were −5.9 and −4.4.", "Polar modes are taken at their transverse frequencies.", "The cell's angles change too, so the axes' changes needn't add up to the volume's.", "The remaining notes are on the crystal's structure and ground state.", "A real form can lie above another if it is made at high pressure or temperature. DFT can also misrank two forms, as r²SCAN puts rutile above anatase, and hcp Co above bcc.", "r²SCAN can choose the wrong magnetic order, or give one to a crystal that really has none."], "caution": "The crystal's structure or ground state is in some doubt; see the notes after the results.", "structure": {"cell": {"a": 13.149, "b": 3.504, "c": 5.971, "beta": 117.55}, "sites": [["Mn", "2a", 0, 0, 0], ["Cr", "4i", 0.2571, 0, 0.2411], ["S", "4i", 0.1299, 0, 0.7982], ["S", "4i", 0.3597, 0, 0.6995]], "relaxed_in": "r²SCAN", "starting_structure": "a calculated one from the Materials Project"}, "values": {"highest_mode_slope_cm-1_per_GPa": 4.7, "highest_mode_gruneisen_parameter": 0.89, "least_gruneisen_parameter_of_modes_from_50_cm-1": 0.1, "modes": [{"frequency_cm-1": 99, "symmetry": "Au", "allowed_in": "infrared", "gruneisen_parameter": 3.4, "slope_cm-1_per_GPa": 4.8, "kinetic_energy_and_motion": "Mn 78%; stretches Mn–S"}, {"frequency_cm-1": 148, "symmetry": "Bu", "allowed_in": "infrared", "gruneisen_parameter": 1.7, "slope_cm-1_per_GPa": 3.6, "kinetic_energy_and_motion": "Mn 76%, Cr 15%; stretches Mn–S"}, {"frequency_cm-1": 150, "symmetry": "Bg", "allowed_in": "Raman", "gruneisen_parameter": 0.1, "slope_cm-1_per_GPa": 0.3, "kinetic_energy_and_motion": "Cr 64%, S 36%"}, {"frequency_cm-1": 170, "symmetry": "Ag", "allowed_in": "Raman", "gruneisen_parameter": 0.67, "slope_cm-1_per_GPa": 1.6, "kinetic_energy_and_motion": "S 51%, Cr 49%"}, {"frequency_cm-1": 187, "symmetry": "Bu", "allowed_in": "infrared", "gruneisen_parameter": 1.67, "slope_cm-1_per_GPa": 4.4, "kinetic_energy_and_motion": "Mn 75%, S 18%; stretches Mn–S"}, {"frequency_cm-1": 202, "symmetry": "Ag", "allowed_in": "Raman", "gruneisen_parameter": 0.53, "slope_cm-1_per_GPa": 1.5, "kinetic_energy_and_motion": "Cr 65%, S 35%"}, {"frequency_cm-1": 245, "symmetry": "Bu", "allowed_in": "infrared", "gruneisen_parameter": 1.26, "slope_cm-1_per_GPa": 4.4, "kinetic_energy_and_motion": "S 89%"}, {"frequency_cm-1": 246, "symmetry": "Au", "allowed_in": "infrared", "gruneisen_parameter": 1.52, "slope_cm-1_per_GPa": 5.3, "kinetic_energy_and_motion": "S 89%"}, {"frequency_cm-1": 249, "symmetry": "Bg", "allowed_in": "Raman", "gruneisen_parameter": 1.46, "slope_cm-1_per_GPa": 5.2, "kinetic_energy_and_motion": "S 98%"}, {"frequency_cm-1": 270, "symmetry": "Ag", "allowed_in": "Raman", "gruneisen_parameter": 0.65, "slope_cm-1_per_GPa": 2.5, "kinetic_energy_and_motion": "S 81%, Cr 19%"}, {"frequency_cm-1": 291, "symmetry": "Ag", "allowed_in": "Raman", "gruneisen_parameter": 0.93, "slope_cm-1_per_GPa": 3.8, "kinetic_energy_and_motion": "S 79%, Cr 21%; stretches Cr–S"}, {"frequency_cm-1": 303, "symmetry": "Bg", "allowed_in": "Raman", "gruneisen_parameter": 0.81, "slope_cm-1_per_GPa": 3.5, "kinetic_energy_and_motion": "S 67%, Cr 33%; stretches Cr–S"}, {"frequency_cm-1": 310, "symmetry": "Bu", "allowed_in": "infrared", "gruneisen_parameter": 1.17, "slope_cm-1_per_GPa": 5.2, "kinetic_energy_and_motion": "S 65%, Cr 31%; stretches Cr–S"}, {"frequency_cm-1": 315, "symmetry": "Au", "allowed_in": "infrared", "gruneisen_parameter": 0.76, "slope_cm-1_per_GPa": 3.4, "kinetic_energy_and_motion": "S 58%, Cr 42%; stretches Cr–S"}, {"frequency_cm-1": 321, "symmetry": "Ag", "allowed_in": "Raman", "gruneisen_parameter": 1.15, "slope_cm-1_per_GPa": 5.3, "kinetic_energy_and_motion": "S 65%, Cr 35%; stretches Cr–S"}, {"frequency_cm-1": 337, "symmetry": "Bu", "allowed_in": "infrared", "gruneisen_parameter": 0.78, "slope_cm-1_per_GPa": 3.8, "kinetic_energy_and_motion": "S 70%, Cr 26%; stretches Cr–S"}, {"frequency_cm-1": 349, "symmetry": "Ag", "allowed_in": "Raman", "gruneisen_parameter": 0.98, "slope_cm-1_per_GPa": 4.9, "kinetic_energy_and_motion": "S 88%; stretches Cr–S and Mn–S"}, {"frequency_cm-1": 367, "symmetry": "Bu", "allowed_in": "infrared", "gruneisen_parameter": 0.89, "slope_cm-1_per_GPa": 4.7, "kinetic_energy_and_motion": "S 59%, Cr 41%; stretches Cr–S"}], "bulk_modulus_GPa": 70, "percent_change_of_axes_for_1_percent_of_volume": {"a": 0.35, "b": 0.26, "c": 0.31}}, "ground_state": {"method": "r²SCAN", "program": "dft", "energy_above_hull_meV_per_atom": 32, "magnetic_order": "antiferromagnetic"}, "notes_on_the_results": {"notes": ["A separate calculation of its harmonic spectrum, by frozen waves, found no imaginary mode at its own wavevectors.", "The remaining notes are on the crystal's structure and ground state.", "The crystal lies 32 meV per atom above another structure of this formula, a measured one (COD 9012044) in space group Fd-3m.", "Without a U, the gap in r²SCAN of a compound with moments on an open d shell can be several times too narrow."]}, "run_times": {"this_property": ["r²SCAN relaxation in a fixed cell, 7 runs (14 atoms, 216 k-points, spin-polarised): from 16 s (2 steps) to 33 s (4 steps) on 16 vCPUs (AMD EPYC), summing to 2.8 min.", "r²SCAN finite-difference Γ-point phonons with their ground state, 3 runs (14 atoms, 120 k-points, spin-polarised): 3.3 to 4.2 min each on 16 vCPUs (Intel Xeon), summing to 11 min.", "Together these used 3.6 vCPU-hours."]}}